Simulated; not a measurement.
{"formula": "Cu3NbSe3S", "space_group": "R3m", "property": "phonon spectrum", "method": {"name": "harmonic phonons by finite displacements in r²SCAN", "program": "The DFT code for the forces and phonopy 4.13 for the interpolation, with our own scripts for the force constants and sums", "known_error": "In our tests of r²SCAN on insulators without moments, the highest optical frequency at Γ, without any longitudinal shift, was typically 1.3% from the measured one (91 crystals) and the entropy at 298 K 1.2% (62), with nine in ten within about 6 and 4%, but one soft polar mode was 30% too low."}, "notes": ["The force constants are from frozen waves at 4 distinct wavevectors, on a superlattice that is at least 11 Å across.", "The LO–TO splitting is from Born charges and ε∞ found by perturbation theory with r²SCAN.", "The optical frequencies at Γ are without the shift of the longitudinal modes.", "The sums over the modes are given whether or not the crystal survives to each temperature, and leave out anharmonicity and thermal expansion.", "An instability between the calculated wavevectors could be missed, as could a weak one to a uniform strain.", "The Debye temperature is that of a Debye spectrum with the same mean frequency, and can lie far from the usual one, which rests on the sound waves.", "The dispersion's lines are in the reciprocal axes of the conventional cell, and run from Γ up to the wave that doubles the primitive cell. A point with * is interpolated, which is least sure for the lowest branches, and can make a real mode imaginary. At ζ = 0 the longitudinal modes have their shift for that direction.", "Wavevectors q are in the reciprocal axes of the conventional cell.", "The remaining notes are on the crystal's structure and ground state.", "r²SCAN puts Cu's and Ag's filled d levels too high, so such a compound's gap is typically 0.6 to 1.1 eV too narrow, and can close."], "structure": {"cell": {"a": 7.883, "c": 9.884}, "sites": [["Cu", "9b", 0.1635, 0.8365, 0], ["Nb", "3a", 0, 0, 0.1702], ["Se", "9b", 0.1693, 0.8307, 0.2502], ["S", "3a", 0, 0, 0.9359]], "relaxed_in": "r²SCAN", "starting_structure": "a calculated one from the Open Quantum Materials Database"}, "values": {"has_imaginary_modes": false, "highest_frequency_cm-1": 423, "optical_frequencies_at_gamma_cm-1": [78, 81, 81, 130, 130, 136, 150, 150, 159, 163, 163, 166, 178, 179, 179, 260, 260, 265, 322, 322, 416], "highest_longitudinal_frequency_at_gamma_cm-1": 423, "frequencies_at_zone_boundary_cm-1": {"q = (0, 1/2, 1)": [41, 64, 71, 74, 86, 88, 121, 131, 142, 144, 146, 160, 166, 167, 172, 174, 181, 182, 257, 259, 270, 324, 324, 419], "q = (1/2, 0, 1/2)": [42, 43, 68, 72, 80, 85, 128, 132, 137, 146, 148, 158, 162, 167, 170, 173, 177, 185, 255, 261, 269, 321, 324, 417], "q = (0, 0, 3/2)": [43, 45, 45, 92, 92, 98, 119, 119, 147, 147, 152, 166, 169, 169, 173, 178, 181, 181, 260, 260, 269, 327, 327, 423]}, "dispersion_cm-1": {"(ζ, 0, 0)": {"ζ = 0": [0, 0, 0, 78, 81, 81, 130, 130, 136, 150, 150, 159, 163, 163, 166, 178, 179, 179, 260, 260, 265, 322, 327, 416], "ζ = 3/8*": [36, 39, 59, 73, 79, 81, 129, 132, 135, 147, 151, 158, 163, 166, 169, 174, 179, 183, 256, 260, 268, 322, 324, 416], "ζ = 3/4*": [54, 55, 58, 77, 82, 92, 125, 127, 143, 145, 147, 162, 165, 168, 171, 176, 179, 183, 258, 261, 269, 324, 325, 420], "ζ = 9/8*": [48, 55, 58, 81, 87, 92, 123, 126, 145, 146, 146, 163, 167, 167, 171, 178, 181, 181, 260, 260, 269, 325, 325, 421], "ζ = 3/2": [41, 64, 71, 74, 86, 88, 121, 131, 142, 144, 146, 160, 166, 167, 172, 174, 181, 182, 257, 259, 270, 324, 324, 419]}, "(ζ, ζ, 0)": {"ζ = 0": [0, 0, 0, 78, 81, 81, 130, 130, 136, 150, 150, 159, 163, 163, 166, 178, 179, 179, 260, 260, 265, 322, 327, 416], "ζ = 1/6*": [26, 33, 48, 76, 79, 81, 130, 131, 135, 148, 151, 158, 164, 164, 168, 174, 179, 182, 257, 260, 267, 322, 325, 416], "ζ = 1/4*": [39, 46, 64, 74, 77, 81, 129, 131, 136, 146, 151, 158, 165, 165, 169, 173, 179, 183, 256, 260, 269, 322, 324, 416], "ζ = 1/3*": [49, 51, 73, 74, 78, 83, 127, 131, 138, 145, 149, 159, 166, 167, 171, 173, 179, 184, 255, 260, 270, 322, 324, 417], "ζ = 1/2": [41, 64, 71, 74, 86, 88, 121, 131, 142, 144, 146, 160, 166, 167, 172, 174, 181, 182, 257, 259, 270, 324, 324, 419]}, "(0, 0, ζ)": {"ζ = 0": [0, 0, 0, 78, 81, 81, 130, 130, 136, 150, 150, 159, 163, 163, 166, 178, 179, 179, 260, 260, 266, 322, 322, 423], "ζ = 3/8*": [30, 30, 45, 74, 81, 81, 130, 130, 138, 149, 149, 161, 163, 163, 167, 179, 179, 179, 260, 260, 267, 322, 322, 422], "ζ = 3/4*": [49, 49, 64, 78, 82, 82, 127, 127, 142, 146, 146, 163, 165, 165, 169, 179, 179, 180, 260, 260, 268, 324, 324, 421], "ζ = 9/8*": [49, 49, 50, 88, 88, 94, 122, 122, 146, 146, 148, 165, 168, 168, 172, 180, 181, 181, 260, 260, 269, 326, 326, 422], "ζ = 3/2": [43, 45, 45, 92, 92, 98, 119, 119, 147, 147, 152, 166, 169, 169, 173, 178, 181, 181, 260, 260, 269, 327, 327, 423]}}, "density_of_states": {"bin_width_cm-1": 25, "percent_of_modes": [0, 5, 10, 10, 2, 17, 22, 9, 0, 0, 12, 0, 7, 1, 0, 0, 4]}, "mean_frequency_cm-1": 172, "mean_frequency_by_element_cm-1": {"Cu": 131, "Nb": 233, "Se": 160, "S": 274}, "debye_temperature_of_the_mean_frequency_K": 331, "widest_gap_cm-1": 89, "branch_groups": [{"branches": 6, "range_cm-1": [0, 98], "kinetic_energy_percent": {"Cu": 52, "Se": 36}}, {"branches": 12, "range_cm-1": [119, 185], "kinetic_energy_percent": {"Cu": 46, "Se": 44}}, {"branches": 3, "range_cm-1": [255, 270], "kinetic_energy_percent": {"S": 59, "Se": 26}}, {"branches": 2, "range_cm-1": [321, 327], "kinetic_energy_percent": {"Nb": 58, "Se": 37}}, {"branches": 1, "range_cm-1": [416, 423], "kinetic_energy_percent": {"S": 71, "Nb": 27}}], "zero_point_energy_meV_per_atom": 32.1, "vibrational_free_energy_meV_per_atom": {"50 K": 31, "100 K": 27, "200 K": 7, "298 K": -23, "600 K": -160, "1000 K": -400}, "vibrational_entropy_J_per_K_mol_atoms": {"50 K": 4.2, "100 K": 12.3, "200 K": 25.3, "298 K": 34.3, "600 K": 51.1, "1000 K": 63.7}, "isochoric_heat_capacity_J_per_K_mol_atoms": {"50 K": 7.6, "100 K": 15.6, "200 K": 21.5, "298 K": 23.2, "600 K": 24.5, "1000 K": 24.8}, "isochoric_specific_heat_at_298_K_J_per_g_K": 0.337, "mean_on_site_force_constant_N_per_m": {"Cu": 76, "Nb": 370, "Se": 145, "S": 161}, "rms_displacement_along_one_axis_at_298_K_Å": {"Cu": 0.12, "Nb": 0.08, "Se": 0.1, "S": 0.1}, "rms_displacement_along_one_axis_at_0_K_Å": {"Cu": 0.051, "Nb": 0.034, "Se": 0.043, "S": 0.05}, "rms_displacement_by_axis_at_298_K_Å": {"Cu": {"c": 0.123, "perpendicular to c": 0.118}, "Nb": {"c": 0.082, "perpendicular to c": 0.079}, "Se": {"c": 0.106, "perpendicular to c": 0.097}, "S": {"c": 0.091, "perpendicular to c": 0.104}}}, "ground_state": {"method": "r²SCAN", "program": "dft", "energy_above_hull_meV_per_atom": 0, "magnetic_order": "none"}, "notes_on_the_results": {"notes": ["The zone's boundary is listed only where a wave doubles the cell. The softest mode there has 53% of its kinetic energy on Cu and 42% on Se. Cu moves furthest."]}, "run_times": {"this_property": ["r²SCAN single point, 13 runs (8 atoms, 128 k-points): 16 to 26 s each on 4 vCPUs (AMD EPYC), summing to 5.2 min.", "r²SCAN single point, 34 runs (16 atoms): from 10 s to 19 s (both of those: 64 k-points) on 16 vCPUs (AMD EPYC), summing to 8.5 min.", "r²SCAN DFPT permittivity and Born charges with their ground state (8 atoms, 108 k-points, further k-points of its own for the field's response): 15 s on 16 vCPUs (AMD EPYC).", "phonopy, phonon spectrum and thermal properties from given force constants (8 atoms): 2 s on 4 vCPUs (AMD EPYC).", "phonopy, phonon density of states from given force constants (8 atoms): 2 s on 4 vCPUs (AMD EPYC).", "phonopy, phonon dispersion from given force constants (8 atoms): 2 s on 4 vCPUs (AMD EPYC).", "Together these used 2.7 vCPU-hours."]}}